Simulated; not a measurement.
{"formula": "NaGdMgWO6", "space_group": "P2_1", "property": "band gap", "method": {"name": "HSE06, without phonons or spin–orbit coupling, but for the values that name the coupling", "program": "dft"}, "notes": ["That is with the moments along c, and is only an estimate, since a magnet's band edges may be other states in the two methods.", "Coordinates of k are in the reciprocal axes of the conventional cell.", "The remaining notes are on the crystal's structure and ground state.", "r²SCAN can choose the wrong magnetic order, or give one to a crystal that really has none."], "structure": {"cell": {"a": 5.378, "b": 5.506, "c": 7.813, "beta": 90.31}, "sites": [["Na", "2a", 0.2467, 0, 0.001], ["Gd", "2a", 0.2618, 0.0876, 0.5005], ["Mg", "2a", 0.2504, 0.5377, 0.7537], ["W", "2a", 0.2409, 0.5318, 0.2348], ["O", "2a", 0.0465, 0.217, 0.7784], ["O", "2a", 0.0699, 0.2359, 0.2174], ["O", "2a", 0.1552, 0.5037, 0.4949], ["O", "2a", 0.3272, 0.5586, 0.011], ["O", "2a", 0.4466, 0.8073, 0.3087], ["O", "2a", 0.4699, 0.8311, 0.6914]], "relaxed_in": "r²SCAN", "starting_structure": "a calculated one from the Open Quantum Materials Database"}, "values": {"band_gap_eV": 4.99, "gap_type": "indirect", "valence_top_at": "zone-boundary point k = (0.5, 0, −0.5)", "conduction_bottom_at": "Γ", "least_direct_gap_eV": 5.08, "least_direct_gap_at": "Γ", "band_gap_with_spin_orbit_eV": 4.91}, "ground_state": {"method": "r²SCAN", "program": "dft", "energy_above_hull_meV_per_atom": 0, "band_gap_eV": 3.88, "band_gap_with_spin_orbit_eV": 3.8, "magnetic_order": "antiferromagnetic"}, "notes_on_the_results": {"notes": ["The gap with spin–orbit coupling is HSE06's, less the 0.08 eV that the coupling takes from the gap in r²SCAN on this structure."], "on_the_method": {"known_error": "In our tests on 35 oxides of early transition metals to which it gave over 4 eV, HSE06's gap was always wider than the measured one, mostly an edge of absorption, by 1.0 eV on average."}}, "run_times": {"this_property": ["HSE06 single point with band energies (20 atoms, 24 k-points, bands at 5 k-points, spin-polarised): 78 s on 16 vCPUs (AMD EPYC)."]}}